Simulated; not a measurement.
{"formula": "BaZnGe", "space_group": "P6_3/mmc", "property": "relaxed structure and formation energy", "method": {"name": "r²SCAN", "program": "dft", "known_error": "On alloys and other crystals with few anions or none in our tests, it missed measured formation enthalpies by 0.05 eV per atom and volumes by 1.5% on average."}, "notes": ["A learned potential took the relaxation's first steps, and DFT finished it. No distortion of lower symmetry was looked for, except any that an order of spins or orbitals brings, so the crystal may be unstable against one.", "The hull is built from a list of measured and predicted phases of these elements, in the same method. Most of those were relaxed by a learned potential and then loosely by DFT, which in a few left the potential's cell as it was.", "The states at the Fermi level are averaged over about 0.1 eV.", "The formation energy is relative to bcc Ba, hcp Zn and diamond Ge."], "caution": "Some of these results are doubtful; see the notes after them.", "values": {"formation_energy_eV_per_atom": -0.596, "energy_above_hull_meV_per_atom": 0, "cohesive_energy_eV_per_atom": 3.06, "band_gap_eV": 0.0, "states_at_fermi_level_per_eV_per_atom": 0.17, "unenhanced_sommerfeld_coefficient_mJ_per_K2_per_mol_of_atoms": 0.4, "density_g_per_cm3": 5.52, "volume_Å3_per_atom": 27.63, "magnetic_order": "none", "dimensions_of_bonding": 3, "is_polar": false, "nearest_neighbours_Å": {"Zn–Ge": 2.55, "Ba–Zn": 3.54}, "neighbours": {"Ba": "6 Zn at 3.54 Å and 6 Ge at 3.54 Å", "Zn": "3 Ge at 2.55 Å and 6 Ba at 3.54 Å", "Ge": "3 Zn at 2.55 Å and 6 Ba at 3.54 Å"}, "lowest_mixture_of_other_formulas": [{"formula": "Ba3Zn2Ge4", "space_group": "C2/m", "share_of_atoms": 0.429, "formation_energy_eV_per_atom": -0.62, "structure_is_from": "Alexandria"}, {"formula": "BaGe", "space_group": "Cmcm", "share_of_atoms": 0.286, "formation_energy_eV_per_atom": -0.719, "structure_is_from": "the Materials Project"}, {"formula": "BaZn5", "space_group": "Cmcm", "share_of_atoms": 0.286, "formation_energy_eV_per_atom": -0.26, "structure_is_from": "the Materials Project"}], "energy_above_that_mixture_meV_per_atom": -51}, "measured": ["Measured at an unlisted temperature: a = 4.457 Å and c = 9.655 Å (Merlo et al., Journal of the Less-Common Metals 171, 329, 1991; COD 1527801). The relaxed volume is 0.2% smaller.", "Measured: volume 27.68 Å³/atom (diffraction)."], "structure": {"cell": {"a": 4.423, "c": 9.784}, "sites": [["Ba", "2a", 0, 0, 0], ["Zn", "2c", "1/3", "2/3", 0.25], ["Ge", "2d", "1/3", "2/3", 0.75]], "relaxed_in": "r²SCAN", "before_relaxation": {"source": "a measured one from the Crystallography Open Database", "space_group": "P6_3/mmc", "cell": {"a": 4.457, "c": 9.655}, "sites": [["Ba", "2a", 0, 0, 0], ["Zn", "2c", "1/3", "2/3", 0.25], ["Ge", "2d", "1/3", "2/3", 0.75]]}}, "notes_on_the_results": {"notes": ["Another structure of this formula, one built by analogy with a form of SrZnGe, in space group P-6m2, lies 5 meV per atom above the crystal, which counts as a tie, and has nearly the same volume.", "The relaxed crystal is itself among the listed phases, one from the Materials Project, and the Materials Project or the COD lists a sample in its space group.", "No lower state came from starting with parallel spins.", "Its electrons could fill whole bands, but these overlap the next by at least 0.72 eV."]}, "run_times": {"relaxation_and_ground_state": ["r²SCAN single point, 5 runs (6 atoms): from 4 s (605 k-points) to 29 s (256 k-points, spin-polarised, light settings) on 4 vCPUs, summing to 70 s.", "r²SCAN relaxation (6 atoms, 324 k-points, 4 steps): 30 s on 4 vCPUs (Intel Xeon).", "r²SCAN single point with band energies (6 atoms, 324 k-points, bands at 128 k-points): 19 s on 4 vCPUs (Intel Xeon).", "Together these used 7.9 vCPU-minutes."]}}